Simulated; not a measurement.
{"formula": "VCrFe6", "space_group": "Pm-3", "property": "orbital make-up of the electronic states", "method": {"name": "r²SCAN, with Löwdin's projections of the states", "program": "our DFT code", "known_error": "In our tests on 61 crystals, our DFT code and VASP agreed within 0.05 eV on a centre and 1 point on a share nine times in ten, but another choice of orbitals often changes a share by 10 to 60% of itself, and typically moves a centre by 0.1 eV, or by 0.3 for an early metal's d and 0.7 for a metal's p."}, "notes": ["Our DFT code projects the states on free atoms' orbitals, made orthogonal by Löwdin's method, and our own script averages over energy, so counts and shares are approximate.", "A shell's centre is the mean energy of the middle 80% of its filled states, over all its element's atoms, and its marks are the means around their 10% and 90% points. Its count includes its share of the bonds, so a formally empty shell has one too.", "Energies are from the Fermi level, and states are counted down to −12 eV, or −17 for V 3d and Cr 3d. A shell may have gaps between its marks, so its centre is a mean and needn't be a level. Weight in a distant band can pull a mark far out, and the centre too.", "Densities of states are of both spins, and are converged to about 5%, except beside narrow peaks and in dips. Those at the Fermi level are averaged over about 0.1 eV, so beside a steep edge they take in its tail.", "The rest of the states lies in shells that aren't named, such as most elements' outer s, or in no orbital, as between the atoms. Most metals' empty p shells aren't projected on, so their neighbours' counts and shares take in part of that weight.", "The remaining notes are on the crystal's structure and ground state.", "r²SCAN puts the magnetic metals Cr, Fe and Co too low in energy beside many of their compounds, so one that has been made can seem unstable, most of all where that element is among its competing phases.", "r²SCAN can give a metal moments that are too large, or that the real one lacks, and can choose the wrong order."], "structure": {"cell": {"a": 4.607}, "sites": [["V", "1a", 0, 0, 0], ["Cr", "1b", 0.5, 0.5, 0.5], ["Fe", "6f", 0.2506, 0, 0.5]], "relaxed_in": "r²SCAN", "starting_structure": "a calculated one from the Alexandria database"}, "values": {"filled_shells": {"V 3d": {"electrons_per_atom": 4.0, "centre_eV": -2.11, "lower_mark_eV": -4.2, "upper_mark_eV": -0.4}, "Cr 3d": {"electrons_per_atom": 5.1, "centre_eV": -2.64, "lower_mark_eV": -4.3, "upper_mark_eV": -0.7}, "Fe 3d": {"electrons_per_atom": 6.7, "centre_eV": -2.73, "lower_mark_eV": -4.6, "upper_mark_eV": -1.0}}, "states_at_the_fermi_level_per_eV_per_atom": 0.57, "mean_states_per_eV_per_atom_in_ranges_from_the_fermi_level": {"−1.5 to 0 eV": 1.06, "−0.3 to 0 eV": 0.69, "0 to 0.3 eV": 0.45, "0 to 1.5 eV": 0.72}, "shares_at_the_fermi_level_percent": {"Fe 3d": 39, "Cr 3d": 21, "V 3d": 19, "the rest": 22}, "states_at_the_fermi_level_per_eV_per_atom_of_its_element": {"V 3d": 0.86, "Cr 3d": 0.94, "Fe 3d": 0.3}}, "ground_state": {"method": "r²SCAN", "program": "our DFT code", "energy_above_hull_meV_per_atom": 101, "magnetic_order": "ferrimagnetic"}, "notes_on_the_results": {"notes": ["Within 1.5 eV of the Fermi level the density of states, per eV and atom and averaged over about 0.1 eV, is highest (1.90) at −1.35 eV. Within 1.5 eV of the Fermi level it is lowest (0.40) at +0.20 eV."]}, "run_times": {"this_property": ["Our DFT code, r²SCAN single point with density of states (8 atoms, 8×8×8 k-mesh, 14×14×14 k-mesh for the density of states, spin-polarised): 27 s on 16 vCPUs (AMD EPYC)."]}}